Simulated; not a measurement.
{"material": "amorphous SiO₂/largely crystalline HfO₂ with an oxide layer of 75% W and 25% Rb", "family": "dipole layers between amorphous silica and largely crystalline hafnia", "design": {"dopant": "W", "codopant": "Rb", "share": 25}, "added_cations_1e14_per_cm2": {"Rb": 1.81, "W": 5.44}, "method": "Learned potentials made this structure. NEP89 quenched the two films, and PET-MAD relaxed them, and then, with every mass set to 25 u, melted the middle of the stack at 5000 K, held it at 3200 K for 4.5 ps, cooled it to 1400 K in 9 ps and then to 100 K, and relaxed it. r²SCAN at 500 eV (PAW, Γ point, dipole correction) then relaxed it for up to 12 steps, towards 0.12 eV/Å. Atoms tagged 0 stayed where the potentials put them, and those tagged 2 moved as one body. The undoped stacks' and crystalline oxides' values were calculated beforehand in the DFT code, with the same PAW files. A threshold shift is the vacuum step of a blank, which is the same stack with a layer of HfO₂, less this stack's.", "check_against_measurements": "This method missed its check: for six elements, differences between mean shifts were 0.32 V off, where 0.25 was allowed and predicting no change gives 0.44. That supports a large change's direction, and not its size. The other quantities are unchecked. No measured shift was compared for Rb. No measured shift was compared for W.", "limits": "There is no silicon channel, gate metal or fixed charge, and the layer was put at the interface by hand. The potentials have no explicit long-range electrostatics. PET-MAD's energies favour large dipoles more than r²SCAN's do, so it probably exaggerates differences between layers. The slab's free faces can set its gap. The melt's height is fixed by an assumed volume for each oxide, which the added thickness mostly repeats.", "note": "This is one small glass. Its step scatters from glass to glass by 0.6 to 1.2 V, depending on the layer, so only the mean of many is a prediction. A state's shares are as the DFT code divides it among the atoms, and another division would give other shares.", "zero_of_the_shifts": "The blank only adds HfO₂ to HfO₂, which should shift nothing, yet its vacuum step lies 0.26 ± 0.05 V from that of the stack with no layer, for an unknown cause. So the zero of these shifts is unsure by about that much, and those from the blank were mostly more negative than the measured ones.", "threshold_shift_of_all_cells_V": {"mean": -0.943, "standard_error": 0.091, "cells": 125, "mean_from_the_stack_with_no_layer": -0.665}, "r2SCAN": {"vacuum_step_hafnia_less_silica_eV": 1.294, "slab_gap_eV": 1.676, "highest_filled_state_shares": {"O": 0.96, "Si": 0.0, "Hf": 0.04, "W": 0.0, "Rb": 0.0}, "lowest_empty_state_shares": {"O": 0.4, "Si": 0.02, "Hf": 0.02, "W": 0.56, "Rb": 0.0}, "threshold_shift_V": -2.178, "largest_force_left_eV_per_angstrom": 0.053, "dopants": {"Rb": {"effective_coordination_number": 4.51, "oxygen_bond_angstrom": 2.896, "share_of_its_oxygens_on_Si": 0.2, "share_of_its_oxygens_on_Hf": 0.3}, "W": {"effective_coordination_number": 4.68, "oxygen_bond_angstrom": 1.84, "share_of_its_oxygens_on_Si": 0.21, "share_of_its_oxygens_on_Hf": 0.55}}, "Si_O_Si_bridges": 43, "oxygens_on_one_Si": 9, "O_O_bonds": 0}, "structure_from_the_learned_potentials": {"cell_angstrom": [10.5, 10.5, 30.0], "elements": "O Si O O O O Si O O O Si O O Si O O Si Si Si O O Si O O O Si Si O Si O O O Si O O Si Si O O Si O Si O Si O O O O Si Si O O Si O O Si O O Si O O O O O O O Si O O O Si O O O Hf O O O O O Hf O O Hf O O Hf O O O Hf O O O Hf O O O Hf O Hf O O O O O O O O O O O Hf O O Hf Hf Hf O O Hf O O Hf Hf Hf Hf Hf Hf Hf O O O Hf Hf Hf O O O O O O Hf O O O O W Rb O O O W O O O O W W O O O O O O O W O O W Rb", "tags": "010010001011001101110100101100110100100110001000000100100001011101101111112212221112112212212112212111222112122222112122222121222111111121111212111111111111111111111111111", "positions_angstrom": [[7.891, 5.193, 6.152], [9.317, 1.806, 10.226], [6.822, 0.282, 7.882], [1.609, 0.13, 7.832], [1.889, 1.536, 10.115], [0.536, 1.276, 5.711], [8.693, 3.921, 6.816], [8.406, 7.182, 7.853], [3.269, 8.91, 11.644], [0.491, 7.145, 7.746], [8.895, 4.653, 9.916], [7.799, 1.788, 9.696], [2.058, 3.404, 5.202], [9.74, 7.282, 8.792], [9.668, 6.094, 9.957], [6.459, 7.023, 11.487], [4.563, 2.6, 8.091], [1.96, 8.934, 12.62], [3.79, 2.453, 15.813], [7.411, 4.819, 10.532], [5.439, 8.671, 7.585], [9.74, 9.373, 11.06], [3.94, 5.146, 5.063], [1.858, 6.798, 5.473], [2.545, 5.703, 9.887], [4.308, 0.776, 5.762], [6.044, 5.635, 10.775], [0.593, 8.916, 11.765], [6.03, 9.64, 8.736], [7.02, 7.79, 5.679], [5.875, 9.532, 11.976], [5.131, 4.803, 11.82], [7.302, 1.797, 8.148], [9.795, 8.711, 9.577], [4.41, 7.724, 5.318], [0.564, 7.515, 6.149], [6.963, 8.533, 11.294], [9.622, 7.086, 5.521], [4.414, 2.258, 5.013], [3.234, 2.11, 10.84], [9.568, 0.51, 11.18], [1.221, 1.483, 8.635], [6.127, 2.892, 8.188], [3.434, 6.524, 5.799], [4.461, 5.856, 14.23], [3.928, 3.719, 7.136], [5.436, 10.142, 5.405], [4.317, 1.161, 7.354], [8.194, 6.815, 6.273], [3.628, 3.622, 5.547], [8.135, 2.38, 6.864], [1.827, 7.82, 13.741], [0.884, 2.815, 6.131], [3.536, 6.479, 7.409], [10.139, 1.499, 8.882], [1.424, 10.497, 6.21], [8.848, 4.271, 8.377], [2.868, 0.084, 5.474], [5.616, 8.594, 5.968], [9.575, 3.368, 10.731], [0.703, 9.109, 5.892], [1.096, 8.203, 17.181], [8.222, 4.666, 15.261], [7.062, 8.886, 9.719], [10.112, 3.799, 6.043], [4.047, 2.733, 9.594], [3.675, 5.955, 8.905], [1.507, 2.741, 7.648], [5.229, 5.892, 9.374], [8.45, 8.778, 11.897], [4.457, 9.945, 11.266], [4.756, 10.013, 9.666], [4.755, 6.627, 19.3], [6.842, 0.824, 21.22], [10.101, 0.662, 23.457], [8.353, 10.046, 23.17], [10.355, 0.72, 21.31], [6.601, 9.724, 24.982], [8.352, 7.322, 22.978], [8.349, 2.072, 22.971], [6.582, 5.463, 19.064], [1.086, 3.769, 19.749], [3.583, 7.698, 16.439], [4.85, 8.576, 24.559], [7.961, 8.555, 19.61], [4.209, 9.257, 18.115], [1.35, 8.578, 24.563], [1.35, 4.799, 23.173], [8.94, 9.143, 16.97], [4.85, 10.046, 23.168], [8.35, 3.323, 24.557], [8.424, 5.802, 19.386], [8.351, 4.797, 23.171], [9.734, 8.804, 21.302], [8.517, 10.364, 20.469], [3.102, 2.031, 24.926], [3.105, 7.282, 24.935], [1.004, 1.787, 17.89], [6.6, 5.911, 23.462], [2.757, 0.353, 21.288], [2.576, 7.798, 18.375], [10.098, 10.366, 19.104], [4.848, 4.798, 23.171], [6.597, 7.283, 24.93], [6.6, 2.031, 24.925], [3.264, 5.97, 21.37], [5.509, 8.981, 20.64], [4.847, 7.323, 22.975], [2.036, 9.847, 19.029], [4.848, 2.072, 22.971], [10.097, 2.03, 24.93], [1.35, 10.047, 23.17], [3.1, 0.662, 23.456], [1.347, 7.325, 22.98], [2.436, 10.262, 16.152], [0.121, 1.98, 19.674], [8.352, 8.575, 24.561], [1.679, 4.02, 17.615], [3.099, 9.724, 24.983], [1.347, 2.074, 22.973], [4.849, 3.323, 24.557], [10.102, 9.722, 24.986], [10.098, 7.28, 24.939], [1.446, 5.638, 20.541], [10.1, 5.913, 23.465], [1.149, 9.398, 20.898], [1.349, 3.325, 24.559], [6.602, 0.66, 23.455], [3.099, 5.913, 23.464], [0.586, 10.092, 17.398], [6.844, 7.244, 17.738], [0.125, 2.068, 13.476], [4.784, 1.502, 19.219], [8.637, 7.102, 20.871], [4.046, 10.348, 19.86], [6.574, 2.151, 19.704], [6.6, 4.471, 24.984], [7.229, 0.142, 18.677], [4.356, 9.178, 14.482], [2.262, 5.705, 18.611], [6.539, 6.517, 21.188], [10.1, 4.47, 24.987], [2.712, 6.595, 15.04], [3.098, 4.471, 24.986], [1.065, 7.522, 19.894], [10.1, 4.053, 17.335], [4.623, 1.091, 15.947], [3.897, 4.457, 13.19], [7.466, 0.282, 14.322], [10.432, 0.201, 15.444], [3.044, 3.188, 11.99], [4.043, 0.948, 11.632], [7.374, 8.982, 17.749], [1.714, 5.257, 16.003], [8.694, 2.11, 19.604], [10.136, 5.852, 21.394], [6.164, 9.521, 16.434], [4.748, 7.378, 20.944], [4.191, 9.661, 16.138], [3.545, 3.367, 17.081], [6.158, 3.954, 20.261], [4.412, 3.204, 14.443], [1.966, 10.456, 13.268], [3.19, 8.384, 20.678], [2.23, 2.276, 15.224], [8.464, 2.034, 16.122], [1.116, 1.057, 14.445], [2.274, 5.109, 13.369], [6.994, 3.843, 17.796], [8.464, 3.675, 16.667], [10.061, 5.004, 13.277]]}, "structure_after_r2SCAN": {"cell_angstrom": [10.5, 10.5, 30.0], "elements": "O Si O O O O Si O O O Si O O Si O O Si Si Si O O Si O O O Si Si O Si O O O Si O O Si Si O O Si O Si O Si O O O O Si Si O O Si O O Si O O Si O O O O O O O Si O O O Si O O O Hf O O O O O Hf O O Hf O O Hf O O O Hf O O O Hf O O O Hf O Hf O O O O O O O O O O O Hf O O Hf Hf Hf O O Hf O O Hf Hf Hf Hf Hf Hf Hf O O O Hf Hf Hf O O O O O O Hf O O O O W Rb O O O W O O O O W W O O O O O O O W O O W Rb", "tags": "010010001011001101110100101100110100100110001000000100100001011101101111112212221112112212212112212111222112122222112122222121222111111121111212111111111111111111111111111", "positions_angstrom": [[7.891, 5.193, 6.152], [9.322, 1.829, 10.224], [6.822, 0.282, 7.882], [1.609, 0.13, 7.832], [1.907, 1.567, 10.105], [0.536, 1.276, 5.711], [8.693, 3.921, 6.816], [8.406, 7.182, 7.853], [3.234, 9.104, 11.701], [0.491, 7.145, 7.746], [8.908, 4.666, 9.92], [7.804, 1.803, 9.685], [2.058, 3.404, 5.202], [9.74, 7.282, 8.792], [9.693, 6.1, 9.94], [6.453, 7.071, 11.494], [4.563, 2.6, 8.091], [1.892, 9.177, 12.633], [3.479, 2.883, 15.843], [7.422, 4.867, 10.508], [5.439, 8.671, 7.585], [9.733, 9.395, 11.027], [3.94, 5.146, 5.063], [1.858, 6.798, 5.473], [2.586, 5.799, 9.92], [4.308, 0.776, 5.762], [6.059, 5.681, 10.778], [0.614, 8.964, 11.666], [6.03, 9.64, 8.736], [7.02, 7.79, 5.679], [5.883, 9.598, 11.98], [5.128, 4.853, 11.782], [7.302, 1.797, 8.148], [9.763, 8.728, 9.538], [4.41, 7.724, 5.318], [0.564, 7.515, 6.149], [6.958, 8.579, 11.309], [9.622, 7.086, 5.521], [4.414, 2.258, 5.013], [3.222, 2.214, 10.853], [9.548, 0.525, 11.158], [1.221, 1.483, 8.635], [6.127, 2.892, 8.188], [3.434, 6.524, 5.799], [4.429, 6.15, 14.066], [3.928, 3.719, 7.136], [5.436, 10.142, 5.405], [4.317, 1.161, 7.354], [8.194, 6.815, 6.273], [3.628, 3.622, 5.547], [8.135, 2.38, 6.864], [1.732, 8.072, 13.757], [0.884, 2.815, 6.131], [3.536, 6.479, 7.409], [10.139, 1.505, 8.871], [1.424, 10.497, 6.21], [8.848, 4.271, 8.377], [2.868, 0.084, 5.474], [5.616, 8.594, 5.968], [9.58, 3.383, 10.711], [0.703, 9.109, 5.892], [0.672, 8.837, 17.278], [7.856, 5.219, 15.162], [7.057, 8.9, 9.722], [10.112, 3.799, 6.043], [4.024, 2.795, 9.572], [3.71, 6.019, 8.927], [1.507, 2.741, 7.648], [5.27, 5.962, 9.356], [8.46, 8.788, 11.877], [4.468, 10.054, 11.286], [4.765, 10.035, 9.672], [4.451, 7.174, 19.331], [6.586, 1.397, 21.264], [9.86, 1.329, 23.485], [8.113, 10.712, 23.198], [10.114, 1.274, 21.262], [6.361, 10.39, 25.01], [8.111, 7.989, 23.006], [8.108, 2.739, 22.998], [6.298, 6.039, 19.094], [0.775, 4.325, 19.707], [3.237, 8.152, 16.472], [4.61, 9.243, 24.587], [7.74, 9.135, 19.609], [3.683, 9.83, 18.1], [1.109, 9.245, 24.59], [1.109, 5.466, 23.2], [8.518, 9.703, 16.888], [4.609, 10.713, 23.195], [8.109, 3.99, 24.584], [8.145, 6.371, 19.426], [8.11, 5.464, 23.198], [9.505, 9.396, 21.257], [8.255, 10.949, 20.478], [2.861, 2.698, 24.954], [2.864, 7.949, 24.963], [0.749, 2.398, 17.858], [6.36, 6.578, 23.489], [2.527, 0.986, 21.35], [2.132, 8.35, 18.403], [9.542, 11.17, 18.893], [4.607, 5.465, 23.199], [6.356, 7.95, 24.958], [6.359, 2.698, 24.952], [3.0, 6.582, 21.382], [5.219, 9.556, 20.488], [4.606, 7.99, 23.003], [1.57, 10.456, 19.186], [4.607, 2.739, 22.998], [9.856, 2.696, 24.957], [1.109, 10.714, 23.198], [2.859, 1.329, 23.483], [1.106, 7.992, 23.008], [2.08, 10.747, 15.998], [-0.218, 2.554, 19.665], [8.111, 9.242, 24.589], [1.358, 4.556, 17.594], [2.858, 10.391, 25.01], [1.106, 2.741, 23.0], [4.608, 3.99, 24.584], [9.861, 10.389, 25.014], [9.857, 7.947, 24.966], [1.188, 6.15, 20.573], [9.859, 6.58, 23.492], [0.984, 9.892, 21.141], [1.108, 3.992, 24.586], [6.361, 1.327, 23.482], [2.858, 6.58, 23.491], [0.26, 10.757, 17.442], [6.512, 7.815, 17.81], [0.011, 2.369, 13.338], [4.48, 2.076, 19.263], [8.385, 7.677, 20.891], [3.702, 10.938, 19.878], [6.267, 2.729, 19.785], [6.359, 5.138, 25.012], [6.854, 0.706, 18.708], [4.065, 9.564, 14.499], [1.898, 6.264, 18.579], [6.278, 7.15, 21.215], [9.859, 5.137, 25.014], [2.749, 6.941, 15.002], [2.858, 5.138, 25.014], [0.86, 8.05, 20.013], [9.806, 4.642, 17.163], [4.283, 1.519, 16.053], [3.803, 4.692, 13.139], [7.325, 0.557, 14.474], [10.143, 0.745, 15.423], [2.992, 3.314, 11.97], [4.11, 1.081, 11.608], [7.04, 9.552, 17.814], [1.574, 5.735, 15.901], [8.361, 2.79, 19.666], [9.897, 6.457, 21.424], [5.755, 9.995, 16.503], [4.481, 7.964, 20.952], [3.847, 10.103, 16.15], [3.219, 3.866, 17.054], [5.833, 4.544, 20.281], [4.246, 3.55, 14.503], [1.726, 10.704, 13.203], [2.932, 9.018, 20.836], [1.983, 2.705, 15.124], [8.077, 2.617, 16.072], [0.939, 1.381, 14.399], [2.204, 5.359, 13.262], [6.691, 4.508, 17.745], [8.121, 4.267, 16.59], [10.023, 5.56, 13.563]]}, "run_times": ["melt and quench of 2 cells with the learned potential PET-MAD, 64 runs (171 atoms): 2,789 to 5,677 s each on 4 vCPUs (AMD EPYC, Intel Xeon).", "r²SCAN relaxation, 128 runs (171 atoms): 146 to 1,477 s each on 16 vCPUs (AMD EPYC, Intel Xeon).", "HSE06 single point, 4 runs (171 atoms): 483 to 1,180 s each on 16 vCPUs (AMD EPYC, Intel Xeon)."]}